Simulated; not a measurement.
{"formula": "ScHf2Al9", "space_group": "P4/mmm", "property": "electric field gradients and quadrupole couplings", "method": {"name": "r²SCAN", "program": "dft", "known_error": "In our tests on 74 crystals, 83 quadrupole couplings of various elements lay typically 10% from the measured ones, and within 25% four times in five, though small ones can be far off."}, "notes": ["The gradients are for atoms at rest. Vzz is the tensor's principal value of largest size. A coupling is the size of eQVzz/h, for the isotope's tabulated quadrupole moment Q (Stone, IAEA, INDC(NDS)-0833, 2021). A site's number counts its element's sites in the structure's order.", "Spin–orbit coupling is left out, which can move the gradients at and beside Hf. In our tests it moved some heavy elements' by next to nothing, and Bi's in Bi₂Se₃ by over half."], "caution": "Some of these results are doubtful; see the notes after them.", "structure": {"cell": {"a": 4.064, "c": 12.23}, "sites": [["Sc", "1a", 0, 0, 0], ["Hf", "2g", 0, 0, 0.3337], ["Al", "1c", 0.5, 0.5, 0], ["Al", "2e", 0, 0.5, 0.5], ["Al", "2h", 0.5, 0.5, 0.334], ["Al", "4i", 0, 0.5, 0.1669]], "relaxed_in": "r²SCAN", "starting_structure": "a calculated one from the Alexandria database"}, "values": {"sites": {"Sc": {"Vzz_1e21_V_per_m2": 0.78, "asymmetry": 0.0, "isotope": "45Sc", "quadrupole_coupling_size_MHz": 4.16, "highest_NQR_line_MHz": 0.891}, "Hf": {"Vzz_1e21_V_per_m2": -1.91, "asymmetry": 0.0, "isotope": "177Hf", "quadrupole_coupling_size_MHz": 156, "highest_NQR_line_MHz": 33.4}, "Al1": {"Vzz_1e21_V_per_m2": 1.86, "asymmetry": 0.0, "Vzz_axis": "along c", "isotope": "27Al", "quadrupole_coupling_size_MHz": 6.6, "highest_NQR_line_MHz": 1.98}, "Al2": {"Vzz_1e21_V_per_m2": 2.22, "asymmetry": 0.02, "Vzz_axis": "at right angles to c", "isotope": "27Al", "quadrupole_coupling_size_MHz": 7.87, "highest_NQR_line_MHz": 2.36}, "Al3": {"Vzz_1e21_V_per_m2": 2.29, "asymmetry": 0.0, "Vzz_axis": "along c", "isotope": "27Al", "quadrupole_coupling_size_MHz": 8.13, "highest_NQR_line_MHz": 2.44}, "Al4": {"Vzz_1e21_V_per_m2": 2.06, "asymmetry": 0.0, "Vzz_axis": "at right angles to c", "isotope": "27Al", "quadrupole_coupling_size_MHz": 7.3, "highest_NQR_line_MHz": 2.19}}}, "ground_state": {"method": "r²SCAN", "program": "dft", "energy_above_hull_meV_per_atom": 14, "magnetic_order": "none"}, "notes_on_the_results": {"notes": ["By Löwdin's projections, Al2's p orbital along the axis of Vzz holds 0.64 electrons, and the two across it 0.77 each on average; Al3's p orbital along the axis of Vzz holds 0.63 electrons, and the two across it 0.76 each on average; Al4's p orbital along the axis of Vzz holds 0.64 electrons, and the two across it 0.78 each on average. These counts move charge from anions to cations, so they compare only between sites with like neighbours, and to about 0.03 electron. In our tests an imbalance of under 0.2 electron followed the gradient poorly.", "At Sc and Hf, a coarser mesh of k-points may change the gradient by up to a quarter, or by 0.04 × 10²¹ V/m² where it is small."]}, "run_times": {"this_property": ["r²SCAN single point with electric field gradients (12 atoms, 968 k-points): 11 s on 16 vCPUs (Intel Xeon).", "r²SCAN single point with electric field gradients (12 atoms, 432 k-points): 15 s on 4 vCPUs (Intel Xeon).", "r²SCAN single point (12 atoms, 432 k-points): 18 s on 4 vCPUs (Intel Xeon).", "Together these used 5.1 vCPU-minutes."]}}